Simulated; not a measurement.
{"formula": "PtSn(NH3)4Cl6", "space_group": "Cmce", "property": "relaxed structure and formation energy", "method": {"name": "r²SCAN+rVV10", "program": "dft", "known_error": "On molecular and organic crystals with hydrogen in our tests, none with a Hubbard U, it put 14 formation energies 0.1 eV per atom below their measured enthalpies, and made volumes 5% too small, on average. Its competing phases and elements may have used any of our builds. Put on one zero, their energies agreed within 0.13 meV per atom in nine of ten, but about one magnetic run in fifty ended in another state."}, "notes": ["The values with spin–orbit coupling rest on a further run, with no atom moved. All the others leave it out.", "The hull is built from a list of measured and predicted phases of these elements, in the same method. Most of those were relaxed by a learned potential and then loosely by DFT, which in a few left the potential's cell as it was.", "In our tests the cohesive energies of 22 transition metals missed by 0.4 eV per atom on average, and a compound carries its elements' errors in proportion.", "The formation energy leaves out zero-point energy, which matters with so much hydrogen, and in our tests those of compounds rich in N–H bonds lay 0.06 to 0.19 eV per atom below their measured enthalpies.", "The cohesive energy is relative to free atoms, and not to free molecules.", "A label such as H1 counts that element's sites, in the structure's order.", "Our list of phases has no other structure of this formula, so none was compared.", "In a crystal of molecules, the gap in r²SCAN+rVV10 was typically 35 to 45% narrower than by G₀W₀ in our tests.", "With spin–orbit coupling a gap in r²SCAN+rVV10 is usually too narrow, so it needn't be nearer the real one than the gap without."], "structure": {"cell": {"a": 11.68, "b": 10.938, "c": 10.329}, "sites": [["Pt", "4a", 0, 0, 0], ["Sn", "4b", 0.5, 0, 0], ["N", "16g", 0.1251, 0.1026, 0.0867], ["H", "16g", 0.1024, 0.1916, 0.1018], ["H", "16g", 0.1449, 0.0658, 0.1748], ["H", "16g", 0.1983, 0.1046, 0.0327], ["Cl", "8f", 0, 0.1857, 0.3705], ["Cl", "16g", 0.149, 0.0893, 0.6387]], "relaxed_in": "r²SCAN+rVV10", "before_relaxation": {"source": "a measured one from the Crystallography Open Database", "space_group": "Cmce", "cell": {"a": 11.701, "b": 11.067, "c": 10.55}, "sites": [["Pt", "4a", 0, 0, 0], ["Sn", "4b", 0.5, 0, 0], ["N", "16g", 0.1227, 0.1032, 0.0842], ["H", "16g", 0.1011, 0.1911, 0.0938], ["H", "16g", 0.1455, 0.0694, 0.1695], ["H", "16g", 0.189, 0.0859, 0.0238], ["Cl", "8f", 0, 0.1825, 0.3729], ["Cl", "16g", 0.1463, 0.0875, 0.6355]]}}, "values": {"formation_energy_eV_per_atom": -0.728, "energy_above_hull_meV_per_atom": 33, "cohesive_energy_eV_per_atom": 3.42, "band_gap_eV": 2.29, "gap_is_direct": true, "least_direct_gap_eV": 2.29, "density_g_per_cm3": 2.99, "volume_Å3_per_atom": 13.75, "magnetic_order": "none", "formation_energy_with_spin_orbit_eV_per_atom": -0.724, "band_gap_with_spin_orbit_eV": 2.01, "least_direct_gap_with_spin_orbit_eV": 2.01, "dimensions_of_bonding": 0, "is_polar": false, "nearest_neighbours_Å": {"N–H": 1.02, "Pt–N": 2.05, "Sn–Cl": 2.43}, "neighbours": {"Pt": "4 N at 2.05 Å [PtN₄ square]", "Sn": "6 Cl (2 at 2.43 and 4 at 2.46 Å) [SnCl₆ octahedron]", "N": "3 H at 1.02 Å and 1 Pt at 2.05 Å", "H1": "1 N at 1.02 Å, facing 1 Cl at 2.49 Å (N–H···Cl 152°)", "H2 and H3": "1 N at 1.02 Å, facing 1 Cl at 2.52 to 2.57 Å (N–H···Cl 159 to 167°)", "Cl1 and Cl2": "1 Sn at 2.43 to 2.46 Å"}, "lowest_mixture_of_other_formulas": [{"formula": "(NH4)2SnCl6", "space_group": "Fm-3m", "share_of_atoms": 0.531, "formation_energy_eV_per_atom": -0.899, "structure_is_from": "the Materials Project"}, {"formula": "NH4Cl", "space_group": "P-43m", "share_of_atoms": 0.375, "formation_energy_eV_per_atom": -0.706, "structure_is_from": "the Materials Project"}, {"formula": "N2", "space_group": "P4_2/mnm", "share_of_atoms": 0.042, "formation_energy_eV_per_atom": -0.047, "structure_is_from": "the Materials Project"}, {"formula": "Pt3Sn", "space_group": "Pm-3m", "share_of_atoms": 0.042, "formation_energy_eV_per_atom": -0.413}, {"formula": "Pt", "share_of_atoms": 0.01}], "energy_above_that_mixture_meV_per_atom": 33}, "measured": ["Measured at 295 K: a = 11.701 Å, b = 11.067 Å and c = 10.550 Å (Garnier et al., Acta Crystallographica C, 1994; COD 2009767). The relaxed volume is 3.4% smaller. In the measured cell, the relaxed fractional coordinates put every atom but H within 0.05 Å of its measured place, and every H within 0.26 Å. A measured place of H is often rough, above all where it was found with X-rays, which hardly see H and put it too near the atom that it is bonded to.", "Measured: volume 14.23 Å³/atom (295 K, diffraction)."], "notes_on_the_results": {"notes": ["DFT reaches this structure both by itself and after a learned potential has taken the relaxation's first steps. No distortion of lower symmetry was looked for, except any that an order of spins or orbitals brings, so the crystal may be unstable against one.", "The strongest bonds, judged by their lengths, form separate PtN₄H₁₂ and SnCl₆ groups, and the shortest contact between those is H–Cl at 2.49 Å. Between atoms other than H it is Cl–Cl at 3.30 Å.", "The formation energy is relative to fcc Pt, grey Sn, N₂ molecules, H₂ molecules and Cl₂ molecules.", "The relaxed crystal is itself among the listed phases, one from the Materials Project, and the Materials Project or the COD lists a sample in its space group.", "No moments survive from a start with parallel spins.", "The band gap is direct, at Γ. The valence bands are as high at the zone-boundary point k = (1, 0, 0), to within 0.01 eV. Here k is in the reciprocal axes of the conventional cell."]}, "run_times": {"relaxation_and_ground_state": ["The learned potential PET-MAD, first guess at the structure, which DFT may not use (48 atoms): 34 s on 4 vCPUs (AMD EPYC).", "r²SCAN+rVV10 single point, 2 runs (48 atoms, 16 k-points, spin-polarised): 13 to 14 s each on 16 vCPUs.", "r²SCAN+rVV10 single point (48 atoms, 8 k-points): 19 s on 4 vCPUs (AMD EPYC).", "r²SCAN+rVV10 relaxation, 3 runs (48 atoms): from 16 s (72 k-points, 2 steps) to 22 s (16 k-points, 8 steps) on 16 vCPUs (AMD EPYC), summing to 56 s.", "r²SCAN+rVV10 single point with band energies, 2 runs (48 atoms, 16 k-points): 15 s (bands at 27 k-points) and 16 s (bands at 34 k-points) on 16 vCPUs (AMD EPYC).", "r²SCAN+rVV10+SOC single point with band energies, 2 runs (48 atoms, 8 k-points): 18 s (bands at 11 k-points) and 19 s (with a search for the band edges over many further k-points) on 16 vCPUs (AMD EPYC).", "Together these used 44 vCPU-minutes."]}}